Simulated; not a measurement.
{"material": "amorphous SiO₂/largely crystalline HfO₂ with an oxide layer of 75% Dy and 25% Ge", "family": "dipole layers between amorphous silica and largely crystalline hafnia", "design": {"dopant": "Ge", "codopant": "Dy", "share": 75}, "added_cations_1e14_per_cm2": {"Dy": 5.44, "Ge": 1.81}, "method": "Learned potentials made this structure. NEP89 quenched the two films, and PET-MAD relaxed them, and then, with every mass set to 25 u, melted the middle of the stack at 5000 K, held it at 3200 K for 4.5 ps, cooled it to 1400 K in 9 ps and then to 100 K, and relaxed it. r²SCAN in our DFT code at 500 eV (PAW, Γ point, dipole correction) then relaxed it for up to 12 steps, towards 0.12 eV/Å. Atoms tagged 0 stayed where the potentials put them, and those tagged 2 moved as one body. The undoped stacks' and crystalline oxides' values were calculated beforehand in our DFT code, with the same PAW files. A threshold shift is the vacuum step of a blank, which is the same stack with a layer of HfO₂, less this stack's. The learned potential is poor for open 4f shells, so it melted Y in place of Dy, and only the DFT relaxation tells the two apart. There Dy is trivalent, with its 4f electrons held in the core, so their levels are left out of the gap.", "check_against_measurements": "This method missed its check: for six elements, differences between mean shifts were 0.32 V off, where 0.25 was allowed and predicting no change gives 0.44. That supports a large change's direction, and not its size. The other quantities are unchecked. Measured with Dy alone, in other stacks: about −0.25 V from a 1 nm cap, of which an unknown share reached the interface (Van Elshocht et al., Journal of Vacuum Science and Technology B 27, 209, 2009). No measured shift was compared for Ge.", "limits": "There is no silicon channel, gate metal or fixed charge, and the layer was put at the interface by hand. The potentials have no explicit long-range electrostatics. PET-MAD's energies favour large dipoles more than r²SCAN's do, so it probably exaggerates differences between layers. The slab's free faces can set its gap. The melt's height is fixed by an assumed volume for each oxide, which the added thickness mostly repeats.", "note": "This is one small glass. Its step scatters from glass to glass by 0.6 to 1.2 V, depending on the layer, so only the mean of many is a prediction. A state's shares are as our DFT code divides it among the atoms, and another division would give other shares.", "caution": "Some of these results are doubtful; see the notes after them.", "zero_of_the_shifts": "The blank only adds HfO₂ to HfO₂, which should shift nothing, yet its vacuum step lies 0.26 ± 0.05 V from that of the stack with no layer, for an unknown cause. So the zero of these shifts is unsure by about that much, and those from the blank were mostly more negative than the measured ones.", "threshold_shift_of_all_cells_V": {"mean": -0.312, "standard_error": 0.073, "cells": 125, "mean_from_the_stack_with_no_layer": -0.043}, "r2SCAN": {"vacuum_step_hafnia_less_silica_eV": -1.452, "slab_gap_eV": 4.216, "highest_filled_state_shares": {"O": 0.95, "Si": 0.01, "Hf": 0.01, "Dy": 0.01, "Ge": 0.01}, "lowest_empty_state_shares": {"O": 0.55, "Si": 0.02, "Hf": 0.22, "Dy": 0.06, "Ge": 0.15}, "threshold_shift_V": 0.453, "largest_force_left_eV_per_angstrom": 0.134, "dopants": {"Dy": {"effective_coordination_number": 5.62, "oxygen_bond_angstrom": 2.271, "share_of_its_oxygens_on_Si": 0.41, "share_of_its_oxygens_on_Hf": 0.59}, "Ge": {"effective_coordination_number": 4.25, "oxygen_bond_angstrom": 1.791, "share_of_its_oxygens_on_Si": 0.22, "share_of_its_oxygens_on_Hf": 0.67}}, "Si_O_Si_bridges": 42, "oxygens_on_one_Si": 12, "O_O_bonds": 0}, "structure_from_the_learned_potentials": {"cell_angstrom": [10.5, 10.5, 29.0], "elements": "O O Si Si Si Si O Si O O O Si O O O O O O O O Si Si Si Si O O O O O O O Si O O O O O O Si O Si O O O Si Si Si Si O O Si Si Si O O O Si O O O O O O Si Si Si O O O O O O Hf O O O Hf O Hf O O Hf Hf O Hf O O O O Hf O Hf Hf O O O O O O O O O O O O O O O O Hf O O Hf Hf O Hf O O O O Hf Hf Hf O Hf Hf Hf Hf O O O O O O Hf O O O O Hf Hf O O Hf Dy O Dy O Dy O Dy O O Ge O O O Ge O Dy O O Dy O O", "tags": "010000111110011101010010010000100010011011011011111011111011000100110000112111222221222122211122112221212111111212222112121212211211222112112121111111111111111111111", "positions_angstrom": [[1.488, 1.186, 6.906], [3.542, 1.369, 9.952], [5.208, 3.607, 6.25], [2.001, 6.512, 8.471], [0.108, 1.765, 7.6], [2.524, 10.424, 6.68], [9.328, 2.917, 10.738], [8.402, 0.734, 12.014], [4.052, 2.042, 12.42], [2.458, 0.061, 12.196], [7.677, 1.994, 12.752], [10.142, 4.735, 7.9], [2.964, 9.984, 8.199], [9.209, 8.692, 10.802], [4.585, 9.583, 10.189], [8.524, 7.394, 13.258], [0.076, 7.246, 5.106], [3.509, 6.241, 14.771], [6.92, 10.474, 6.119], [5.661, 9.266, 12.697], [5.449, 0.636, 6.452], [6.545, 5.991, 6.392], [4.624, 2.66, 13.773], [3.738, 6.014, 6.115], [5.057, 3.62, 7.866], [6.803, 3.801, 9.711], [7.717, 6.801, 5.636], [5.443, 2.107, 5.773], [2.614, 6.814, 5.282], [1.752, 9.341, 5.748], [2.469, 6.959, 9.927], [5.653, 4.68, 8.93], [9.348, 0.839, 7.091], [1.266, 7.563, 7.475], [6.732, 8.318, 10.405], [9.539, 5.99, 7.08], [3.376, 6.123, 7.7], [4.538, 7.298, 11.504], [8.272, 4.069, 10.32], [9.103, 8.836, 6.221], [5.372, 8.666, 11.262], [0.293, 1.546, 9.191], [10.342, 3.314, 7.12], [10.036, 0.867, 11.818], [7.34, 3.602, 12.985], [9.23, 7.217, 6.036], [2.913, 1.399, 11.456], [8.451, 9.742, 16.675], [4.578, 5.219, 9.956], [9.115, 4.791, 9.166], [0.124, 1.959, 10.746], [4.172, 0.146, 9.078], [3.617, 6.195, 10.816], [7.881, 4.59, 11.832], [0.204, 8.642, 13.123], [2.856, 5.276, 11.868], [9.232, 8.579, 12.45], [7.96, 9.428, 8.316], [1.572, 2.391, 11.329], [7.735, 0.327, 10.584], [6.523, 4.466, 5.824], [3.907, 4.44, 5.687], [3.986, 0.092, 5.933], [7.918, 9.302, 9.946], [1.427, 7.761, 5.858], [8.323, 10.082, 6.889], [5.74, 3.712, 13.252], [6.456, 6.454, 15.026], [5.176, 6.732, 5.925], [1.083, 5.178, 8.511], [6.45, 5.825, 8.042], [5.37, 0.556, 8.072], [6.062, 4.502, 18.627], [3.317, 3.338, 14.528], [7.478, 4.475, 22.071], [3.407, 8.7, 17.994], [7.347, 1.768, 19.738], [9.349, 6.128, 20.041], [7.479, 8.256, 23.45], [0.484, 7.009, 21.869], [3.979, 4.481, 22.081], [5.729, 5.592, 22.354], [3.977, 8.259, 23.456], [5.678, 3.091, 20.052], [5.729, 0.348, 22.363], [0.479, 4.48, 22.08], [9.228, 1.71, 23.843], [5.667, 0.541, 20.202], [2.228, 1.715, 23.85], [3.978, 3.011, 23.474], [5.729, 1.712, 23.841], [1.907, 9.751, 18.735], [3.967, 7.255, 19.662], [9.491, 3.019, 16.802], [2.229, 9.407, 23.887], [2.228, 4.16, 23.894], [0.673, 5.345, 14.137], [1.714, 3.26, 16.927], [9.225, 4.155, 23.892], [0.481, 9.734, 22.071], [3.971, 1.762, 21.887], [6.595, 4.052, 16.62], [2.227, 6.965, 23.834], [7.879, 9.35, 18.159], [7.477, 1.757, 21.885], [2.232, 0.576, 20.25], [2.255, 5.774, 20.193], [5.513, 5.817, 20.119], [2.281, 8.346, 20.187], [2.474, 5.024, 13.749], [0.185, 3.764, 19.144], [3.967, 7.01, 21.87], [0.562, 2.012, 19.883], [0.48, 8.257, 23.455], [5.731, 9.403, 23.882], [2.229, 0.353, 22.368], [7.479, 9.73, 22.064], [3.688, 0.848, 17.897], [0.797, 0.996, 18.155], [3.977, 9.734, 22.071], [9.286, 4.879, 18.116], [0.478, 3.01, 23.475], [3.403, 2.251, 16.431], [9.23, 6.96, 23.822], [0.646, 7.076, 19.74], [9.229, 5.591, 22.354], [2.228, 5.597, 22.359], [4.085, 1.922, 19.721], [2.433, 3.073, 19.898], [5.732, 4.157, 23.893], [0.679, 5.942, 18.004], [1.602, 1.175, 15.57], [5.727, 6.963, 23.821], [0.48, 1.762, 21.888], [7.478, 3.008, 23.471], [5.563, 8.379, 19.356], [0.231, 8.704, 18.697], [9.227, 9.4, 23.88], [3.603, 6.116, 17.915], [3.449, 7.528, 16.241], [9.23, 0.347, 22.364], [7.91, 3.617, 19.074], [7.477, 7.004, 21.867], [2.2, 4.548, 18.487], [6.746, 8.519, 14.407], [8.864, 8.473, 15.82], [7.536, 7.597, 19.6], [5.083, 1.805, 15.099], [1.567, 10.006, 14.009], [7.438, 5.981, 18.214], [10.262, 7.104, 14.896], [8.371, 9.936, 13.005], [9.048, 5.639, 16.196], [0.3, 1.841, 16.663], [9.231, 1.026, 20.181], [4.136, 3.452, 17.948], [6.634, 1.456, 17.895], [7.446, 5.229, 15.591], [4.95, 8.698, 15.877], [5.564, 9.888, 17.721], [7.988, 3.894, 14.438], [1.777, 8.372, 15.5], [7.491, 2.029, 16.003], [7.077, 10.29, 15.898], [9.423, 0.549, 16.341]]}, "structure_after_r2SCAN": {"cell_angstrom": [10.5, 10.5, 29.0], "elements": "O O Si Si Si Si O Si O O O Si O O O O O O O O Si Si Si Si O O O O O O O Si O O O O O O Si O Si O O O Si Si Si Si O O Si Si Si O O O Si O O O O O O Si Si Si O O O O O O Hf O O O Hf O Hf O O Hf Hf O Hf O O O O Hf O Hf Hf O O O O O O O O O O O O O O O O Hf O O Hf Hf O Hf O O O O Hf Hf Hf O Hf Hf Hf Hf O O O O O O Hf O O O O Hf Hf O O Hf Dy O Dy O Dy O Dy O O Ge O O O Ge O Dy O O Dy O O", "tags": "010000111110011101010010010000100010011011011011111011111011000100110000112111222221222122211122112221212111111212222112121212211211222112112121111111111111111111111", "positions_angstrom": [[1.488, 1.186, 6.906], [3.528, 1.4, 9.89], [5.208, 3.607, 6.25], [2.001, 6.512, 8.471], [0.108, 1.765, 7.6], [2.524, 10.424, 6.68], [9.306, 2.898, 10.692], [8.441, 0.798, 12.0], [4.104, 2.045, 12.316], [2.39, 0.16, 12.138], [7.726, 2.068, 12.751], [10.142, 4.735, 7.9], [2.964, 9.984, 8.199], [9.219, 8.698, 10.757], [4.562, 9.597, 10.188], [8.473, 7.449, 13.246], [0.076, 7.246, 5.106], [2.878, 6.292, 15.025], [6.92, 10.474, 6.119], [5.71, 9.424, 12.623], [5.449, 0.636, 6.452], [6.545, 5.991, 6.392], [4.575, 2.778, 13.644], [3.738, 6.014, 6.115], [5.057, 3.62, 7.866], [6.805, 3.767, 9.674], [7.717, 6.801, 5.636], [5.443, 2.107, 5.773], [2.614, 6.814, 5.282], [1.752, 9.341, 5.748], [2.489, 6.967, 9.92], [5.653, 4.68, 8.93], [9.348, 0.839, 7.091], [1.266, 7.563, 7.475], [6.736, 8.371, 10.382], [9.539, 5.99, 7.08], [3.376, 6.123, 7.7], [4.572, 7.358, 11.516], [8.269, 4.069, 10.27], [9.103, 8.836, 6.221], [5.392, 8.723, 11.248], [0.305, 1.538, 9.191], [10.342, 3.314, 7.12], [10.099, 0.952, 11.873], [7.331, 3.687, 12.893], [9.23, 7.217, 6.036], [2.912, 1.464, 11.39], [8.447, 10.064, 16.484], [4.609, 5.251, 9.981], [9.121, 4.811, 9.155], [0.15, 2.007, 10.726], [4.172, 0.146, 9.078], [3.652, 6.251, 10.83], [7.902, 4.653, 11.745], [0.22, 8.605, 13.023], [2.897, 5.394, 11.935], [9.235, 8.557, 12.4], [7.96, 9.428, 8.316], [1.592, 2.504, 11.276], [7.807, 0.377, 10.562], [6.523, 4.466, 5.824], [3.907, 4.44, 5.687], [3.986, 0.092, 5.933], [7.937, 9.338, 9.935], [1.427, 7.761, 5.858], [8.323, 10.082, 6.889], [5.728, 3.775, 13.106], [6.227, 6.641, 14.751], [5.176, 6.732, 5.925], [1.083, 5.178, 8.511], [6.45, 5.825, 8.042], [5.37, 0.556, 8.072], [5.738, 5.123, 18.314], [3.221, 3.465, 14.284], [7.35, 5.091, 21.863], [3.231, 8.993, 17.775], [7.199, 2.378, 19.541], [9.225, 6.683, 19.763], [7.35, 8.872, 23.242], [0.355, 7.625, 21.661], [3.85, 5.097, 21.873], [5.601, 6.208, 22.146], [3.848, 8.875, 23.248], [5.47, 3.696, 19.732], [5.6, 0.963, 22.155], [0.35, 5.096, 21.872], [9.1, 2.326, 23.635], [5.527, 1.159, 20.042], [2.099, 2.331, 23.642], [3.85, 3.627, 23.266], [5.6, 2.328, 23.632], [1.86, 10.262, 18.531], [3.862, 7.778, 19.501], [9.315, 3.384, 16.704], [2.1, 10.023, 23.679], [2.1, 4.775, 23.686], [0.359, 5.458, 13.866], [1.55, 3.7, 16.653], [9.096, 4.771, 23.684], [0.353, 10.35, 21.862], [3.842, 2.378, 21.679], [6.453, 4.393, 16.455], [2.099, 7.581, 23.626], [7.804, 9.667, 17.933], [7.349, 2.373, 21.677], [2.103, 1.143, 20.052], [2.132, 6.336, 19.922], [5.492, 6.447, 19.968], [2.159, 8.914, 20.007], [2.185, 5.113, 13.706], [0.079, 4.324, 18.918], [3.838, 7.626, 21.662], [0.43, 2.561, 19.671], [0.352, 8.873, 23.247], [5.602, 10.019, 23.674], [2.1, 0.969, 22.16], [7.35, 10.346, 21.856], [3.548, 1.177, 17.727], [0.703, 1.497, 17.986], [3.848, 10.35, 21.863], [9.082, 5.348, 17.948], [0.35, 3.626, 23.267], [3.22, 2.556, 16.229], [9.101, 7.576, 23.614], [0.53, 7.621, 19.465], [9.1, 6.207, 22.146], [2.1, 6.213, 22.151], [3.939, 2.422, 19.499], [2.304, 3.627, 19.663], [5.603, 4.773, 23.685], [0.627, 6.488, 17.69], [1.435, 1.551, 15.389], [5.598, 7.579, 23.613], [0.352, 2.378, 21.68], [7.35, 3.624, 23.263], [5.39, 8.991, 19.201], [0.186, 9.238, 18.394], [9.099, 10.016, 23.672], [3.823, 6.425, 17.827], [3.382, 7.898, 16.072], [9.102, 0.963, 22.156], [7.727, 4.191, 18.883], [7.348, 7.62, 21.659], [2.082, 5.022, 18.213], [6.785, 8.714, 14.319], [8.962, 8.83, 15.622], [7.305, 8.01, 19.404], [4.988, 2.028, 15.046], [1.207, 10.332, 13.835], [7.21, 6.488, 17.918], [10.369, 7.27, 14.92], [8.443, 9.979, 12.955], [8.872, 5.977, 16.002], [0.162, 2.272, 16.478], [9.092, 1.631, 19.974], [3.93, 3.814, 17.656], [6.579, 1.809, 17.739], [7.303, 5.5, 15.355], [4.963, 8.938, 15.721], [5.513, 10.311, 17.46], [7.923, 4.1, 14.331], [1.79, 8.823, 15.3], [7.419, 2.34, 15.863], [7.063, 10.584, 15.699], [9.349, 0.928, 16.152]]}, "notes_on_the_results": {"known_limit": "Where our DFT code holds a lanthanide's 4f shell in the core, it uses pslibrary's PAW files with an added f projector. That projector was set by agreement with VASP, so a repeat in VASP isn't wholly independent. "}, "run_times": ["melt and quench of 2 cells with the learned potential PET-MAD, 64 runs (165 atoms): 2,456 to 5,057 s each on 4 vCPUs (AMD EPYC, Intel Xeon).", "r²SCAN relaxation in our DFT code, 128 runs (165 atoms): 150 to 1,393 s each on 16 vCPUs (AMD EPYC, Intel Xeon).", "HSE06 single point in our DFT code, 3 runs (165 atoms): 461 to 1,679 s each on 16 vCPUs (AMD EPYC, Intel Xeon)."]}